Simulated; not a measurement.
{"formula": "NiRh6Pt", "space_group": "C2/m", "property": "altermagnetism and spin splitting", "method": {"name": "r²SCAN", "program": "dft", "known_error": "Its classing of a given order agreed with a second analysis for all 137 antiferromagnets in our tests, so it is as sure as the calculated order and structure."}, "notes": ["The values leave out spin–orbit coupling.", "The remaining notes are on the crystal's structure and ground state.", "r²SCAN can give a metal moments that are too large, or that the real one lacks, and can choose the wrong order."], "values": {"is_altermagnet": false, "largest_spin_moment_within_a_sphere_μB": 0.94}, "structure": {"cell": {"a": 8.48, "b": 3.789, "c": 7.576, "beta": 116.53}, "sites": [["Ni", "2a", 0, 0, 0], ["Rh", "4i", 0.2457, 0, 0.3677], ["Rh", "4i", 0.2526, 0, 0.8807], ["Rh", "4i", 0.5002, 0, 0.7554], ["Pt", "2c", 0, 0, 0.5]], "relaxed_in": "r²SCAN", "starting_structure": "a calculated one from the Alexandria database"}, "ground_state": {"method": "r²SCAN", "program": "dft", "energy_above_hull_meV_per_atom": 37, "magnetic_order": "antiferromagnetic"}, "notes_on_the_results": {"notes": ["In the calculated order, spins are parallel out to 4.64 Å, and opposed in half of the Ni–Ni pairs at 7.09 Å and in half at 7.58 Å. The real crystal's pattern can be another.", "It isn't an altermagnet, since a translation takes one spin's atoms to the other's, which makes the two spins' bands the same at every k-point. None of the orders that were searched is one."]}}